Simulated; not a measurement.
{"molecule": "Co(CO)(NO)(thf)", "what": "The cross section and rate for the ionisation of carbonyl(nitrosyl)(tetrahydrofuran)cobalt by electrons, with its polarisability, in the gas", "formula": "C5H8CoNO3", "ligands": {"CO": "carbonyl", "NO": "nitrosyl", "thf": "tetrahydrofuran"}, "about": "Each species is calculated as one molecule in vacuum, in its lowest form found. Molecules are chosen to fill series, and some have never been made.", "series": ["The ions of Co(CO)(NO)L (L neutral), in the gas"], "method": {"structure": "The lowest form found of the neutral, a singlet, from starts that the learned potential OrbMol-v2 proposed. It was relaxed in ωB97X-D3(BJ), in PySCF.", "cross_section": "The binary-encounter-Bethe (BEB) model of Kim and Rudd (Phys. Rev. A 50, 3954), a formula with no fitted constant, on the binding and kinetic energies of Hartree–Fock orbitals from PySCF 2.15.1. Those are in def2-TZVP. The level with the largest share (86%) of the orbital that ωB97X-D3(BJ)'s ion lacks is moved to ωB97M-V's vertical ionisation energy, as is any that lies above that, and the others keep Hartree–Fock's energies, which are often too deep. The rates depend strongly on those levels, so they're rougher than the peak. It's the total over all the ions that a collision gives, but leaves out excitation followed by autoionisation. Orbitals of like energies are listed together. Atoms beyond Ne have that basis uncontracted, and SBKJC core potentials, after Huo and Kim (Chem. Phys. Lett. 319, 576). Ionisation from those cores is left out.", "on_G₀W₀'s_levels": "The same sum, on ωB97X-D3(BJ)'s orbitals in that basis, with their binding energies from PySCF's G₀W₀ (density-fitted, by analytic continuation), and with no level moved. Each estimates a band of the photoelectron spectrum, without spin–orbit coupling, though beyond about 20 eV a real band often breaks up into satellites. Levels that DFT puts deeper than 40 eV only keep DFT's energies, and are marked so. A level's make-up is Löwdin's, in the free atoms' orbitals. Each spin has levels of its own, which only roughly stand for the ion's multiplets.", "dipole_and_polarisability": "ωB97M-V without its VV10 term, in PySCF, with all electrons in x2c-TZVPPall and diffuse functions. The polarisability is the electronic part alone, from the dipole in small static fields."}, "checks_against_measurements": ["On 1 measured peak cross section of a transition metal's compound, BEB on Hartree–Fock's levels is off by 0.30 Å² (2.0%), but that is too few to judge. BEB on G₀W₀'s levels is off by 9.7%.", "The rates, and the cross sections away from the peak, aren't checked.", "On 23 measured first photoelectron bands of transition metals' compounds (mostly closed shells), G₀W₀ is off by a mean of 0.25 eV (2.6%) and at most 0.7 eV, which passes the limit of 5% that was set beforehand. Their deeper levels aren't checked.", "On 16 measured polarisabilities (of hydrides, halides, three metallocenes and OsO4), ωB97M-V is off by a mean of 0.31 Å³ (3.6%), which passes the limit of 6% that was set beforehand, as do its trends. It had no case like this one, so this counts as unchecked."], "doubts": ["Some of these results are doubtful; see the notes after them."], "vertical_ionisation_energy_eV": {"ωB97M-V": 6.62, "PBE0-D3(BJ)": 6.66, "r²SCAN-D4": 6.78, "B2GP-PLYP-D3(BJ)": 6.74}, "Hartree–Fock_orbitals_[binding_eV,kinetic_eV,electrons]": [[8.2, 126.4, 1], [8.5, 90.4, 1], [9.0, 72.5, 1], [10.2, 132.5, 1], [11.3, 177.4, 1, "moved to the ionisation energy"], [11.9, 85.5, 1], [12.2, 61.6, 1], [12.6, 137.2, 1], [12.9, 50.5, 1], [12.9, 57.2, 1], [13.6, 132.0, 1], [13.9, 105.2, 1], [14.0, 31.3, 2], [14.2, 38.2, 1], [14.6, 35.2, 1], [14.6, 69.4, 2], [14.6, 152.4, 1], [15.4, 49.7, 1], [16.0, 65.8, 1], [16.2, 152.2, 1], [16.5, 38.3, 1], [16.5, 71.3, 1], [16.6, 81.5, 2], [17.0, 59.6, 1], [17.2, 32.2, 2], [17.2, 96.3, 1], [17.4, 50.6, 3], [17.8, 57.3, 4], [18.5, 119.8, 1], [19.9, 32.7, 2], [20.0, 37.7, 1], [20.1, 44.9, 1], [21.5, 75.9, 2], [21.7, 67.8, 1], [23.1, 37.5, 2], [23.3, 41.7, 2], [25.6, 73.4, 1], [28.2, 40.0, 2], [30.0, 40.5, 2], [37.7, 72.2, 1], [39.0, 66.5, 2], [40.3, 77.0, 3], [75.4, 113.2, 3], [83.2, 115.6, 2], [84.5, 116.0, 1], [119.1, 59.9, 1], [126.1, 60.7, 1], [307.6, 436.0, 10], [423.6, 602.0, 2], [560.6, 794.4, 6]], "BEB_cross_section_Å²": {"8 eV": 0.0595, "10 eV": 0.328, "12 eV": 0.711, "15 eV": 1.65, "20 eV": 4.46, "30 eV": 10.1, "50 eV": 16.0, "70 eV": 18.0, "100 eV": 18.6, "200 eV": 16.3, "500 eV": 10.4, "1000 eV": 6.53}, "its_peak": {"eV": 96, "Å²": 18.6}, "BEB_rate_coefficient_for_Maxwellian_electrons_m³_per_s": {"kT = 2 eV": {"value": 4.5e-16, "with_the_methods'_highest_and_lowest_ionisation_energies": [4.3e-16, 4.5e-16]}, "kT = 3 eV": {"value": 2.9e-15, "with_the_methods'_highest_and_lowest_ionisation_energies": [2.8e-15, 2.9e-15]}, "kT = 5 eV": {"value": 1.8e-14, "with_the_methods'_highest_and_lowest_ionisation_energies": [1.8e-14, 1.8e-14]}, "kT = 10 eV": {"value": 1e-13, "with_the_methods'_highest_and_lowest_ionisation_energies": [1e-13, 1e-13]}}, "on_G₀W₀'s_levels": {"G₀W₀_levels_[binding_eV,kinetic_eV,electrons,make-up]": [[7.0, 95.7, 1, "33% N 2p, 31% O 2p"], [7.3, 175.8, 1, "82% Co 3d"], [7.4, 89.8, 1, "36% N 2p, 34% O 2p"], [7.4, 156.6, 1, "70% Co 3d"], [7.7, 142.3, 1, "65% Co 3d, 20% O 2p"], [8.3, 171.6, 2, "71% Co 3d"], [8.6, 191.9, 2, "85% Co 3d"], [9.5, 168.5, 1, "65% Co 3d, 26% O 2p"], [11.3, 89.3, 1, "41% O 2p, 25% Co 3d"], [11.4, 55.1, 1, "59% O 2p, 23% H 1s"], [13.2, 30.6, 2, "52% C 2p, 46% H 1s"], [13.3, 40.3, 2, "76% C 2p"], [13.4, 62.6, 1, "47% O 2p, 40% N 2p"], [13.5, 51.5, 1, "45% O 2p, 33% N 2p"], [13.6, 36.9, 2, "71% C 2p, 22% H 1s"], [13.9, 51.4, 1, "40% C 2p, 39% O 2p"], [14.1, 59.3, 1, "37% O 2p, 34% C 2p"], [14.6, 76.4, 1, "33% O 2p"], [14.7, 57.8, 1, "27% C 2p, 25% O 2p"], [15.1, 56.1, 6, "60% O 2p"], [15.3, 39.1, 2, "46% C 2p, 26% O 2p"], [15.3, 69.9, 1, "38% O 2p"], [16.0, 28.2, 2, "64% C 2p, 30% H 1s"], [16.0, 47.6, 1, "35% O 2p, 35% C 2p"], [16.0, 65.8, 1, "41% O 2p"], [16.1, 45.1, 1, "40% C 2p, 34% O 2p"], [18.1, 36.6, 4, "47% C 2p, 25% O 2p"], [18.4, 63.6, 2, "45% O 2p, 20% C 2s"], [19.5, 73.5, 1, "37% N 2s, 21% O 2s"], [20.8, 38.8, 2, "31% C 2p, 29% C 2s"], [20.9, 42.3, 2, "33% C 2s, 27% H 1s"], [21.3, 74.9, 1, "41% N 2s, 22% O 2s"], [24.9, 41.4, 2, "53% C 2s, 21% H 1s"], [26.1, 42.1, 2, "53% C 2s"], [33.1, 66.2, 2, "58% O 2s"], [33.2, 74.6, 1, "48% O 2s, 26% N 2s"], [34.2, 77.8, 3, "55% O 2s"], [66.3, 113.6, 3, "99% Co 3p", "DFT's"], [69.0, 114.7, 3, "99% Co 3p", "DFT's"], [104.4, 59.9, 1, "98% Co 3s", "DFT's"], [107.0, 60.3, 1, "98% Co 3s", "DFT's"], [281.4, 435.5, 10, "99% C 1s", "DFT's"], [393.7, 601.5, 2, "100% N 1s", "DFT's"], [524.3, 793.8, 6, "100% O 1s", "DFT's"]], "BEB_cross_section_Å²": {"8 eV": 0.156, "10 eV": 0.82, "12 eV": 1.56, "15 eV": 3.07, "20 eV": 7.24, "30 eV": 14.2, "50 eV": 20.7, "70 eV": 22.7, "100 eV": 23.1, "200 eV": 19.7, "500 eV": 12.4, "1000 eV": 7.79}, "its_peak": {"eV": 89, "Å²": 23.1}, "BEB_rate_coefficient_for_Maxwellian_electrons_m³_per_s": {"kT = 2 eV": 9.4e-16, "kT = 3 eV": 5.4e-15, "kT = 5 eV": 2.9e-14, "kT = 10 eV": 1.5e-13}, "agreement": "Its first level, at 7.03 eV, is 6% above ωB97M-V's vertical ionisation energy. Its peak is 24% above that on Hartree–Fock's levels, and its rate at kT = 3 eV is 88% above theirs."}, "in_ωB97M-V": {"dipole_moment_D": 7.97, "mean_polarisability_Å³": 16.7}, "atoms_in_ωB97X-D3(BJ)_Å": "Co 0.000 0.000 0.000; C -1.400 -0.261 -1.087; O -2.367 -0.326 -1.701; N -0.043 1.097 1.318; O -0.227 1.892 2.177; C 3.806 -1.727 -0.973; C 2.913 -2.737 -1.702; C 1.590 -1.987 -1.801; O 1.553 -1.137 -0.631; C 2.841 -1.115 0.033; H 4.171 -0.958 -1.673; H 4.678 -2.188 -0.486; H 3.301 -3.029 -2.688; H 2.793 -3.650 -1.097; H 0.702 -2.634 -1.780; H 1.543 -1.342 -2.694; H 3.062 -0.073 0.303; H 2.762 -1.715 0.954", "notes_on_the_results": {"doubts": ["In ωB97M-V, Co(CO)(NO)(thf) is a mixture of spins (⟨S²⟩ is 1.38, against 0.00 for a pure singlet), and no energy is corrected for that.", "In ωB97M-V, Co(CO)(NO)(thf)⁺ at the neutral's structure is a mixture of spins (⟨S²⟩ is 1.54, against 0.75 for a pure doublet), and no energy is corrected for that."]}, "run_times": ["ωB97X-D3(BJ) relaxations of a neutral species, with its vibrations, and its single points in four functionals and with spin–orbit coupling, and its ions at that structure, its Hartree–Fock orbitals and its dipole in small fields, in PySCF (18 atoms): 3,083 s on 8 vCPUs (AMD EPYC).", "ωB97X-D3(BJ) single points of a neutral and its cation, with the neutral's Hartree–Fock orbitals and G0W0 levels, in PySCF (18 atoms): 926 s on 8 vCPUs (AMD EPYC)."]}